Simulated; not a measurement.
{"formula": "La3TaO7", "space_group": "P-1", "property": "band gap under pressure", "method": {"name": "r²SCAN, from cells of slightly less and more volume with the shape and atoms relaxed, at 0 K", "program": "dft", "known_error": "In our tests of r²SCAN on nine mostly stiff crystals without moments, the gap's dE/d ln V was on average 1.0 eV from the measured one and its dE/dP 7 meV per GPa, though a soft crystal's error per GPa can be many times that."}, "notes": ["The slopes leave out spin–orbit coupling, which can change them.", "The remaining notes are on the crystal's structure and ground state.", "In a wide-gap oxide of Ti, V, Nb, Ta, Mo or W, the gap in r²SCAN is typically 0 to 15% below the measured edge of absorption, by our tests."], "caution": "Some of these results are doubtful; see the notes after them.", "structure": {"cell": {"a": 6.676, "b": 6.736, "c": 7.867, "alpha": 73.07, "beta": 89.94, "gamma": 83.23}, "sites": [["La", "2i", 0.2541, 0.4673, 0.3861], ["La", "2i", 0.2564, 0.4738, 0.8802], ["La", "2i", 0.4563, 0.9923, 0.2507], ["Ta", "1a", 0, 0, 0], ["Ta", "1b", 0, 0, 0.5], ["O", "2i", 0.0602, 0.9839, 0.2545], ["O", "2i", 0.0785, 0.6875, 0.0667], ["O", "2i", 0.079, 0.6864, 0.5893], ["O", "2i", 0.2804, 0.0662, 0.9556], ["O", "2i", 0.2797, 0.068, 0.5109], ["O", "2i", 0.4377, 0.3534, 0.1622], ["O", "2i", 0.4496, 0.3666, 0.6586]], "relaxed_in": "r²SCAN", "starting_structure": "a guess, made by putting other elements into another crystal's structure, and relaxing or resizing it with learned potentials"}, "values": {"gap_slope_with_pressure_meV_per_GPa": null, "gap_slope_with_log_volume_eV": null, "least_direct_gap_slope_with_log_volume_eV": null, "hydrostatic_bulk_modulus_GPa": 146}, "ground_state": {"method": "r²SCAN", "program": "dft", "energy_above_hull_meV_per_atom": 9, "band_gap_eV": 4.11, "band_gap_with_spin_orbit_eV": 4.07, "magnetic_order": "none"}, "notes_on_the_results": {"notes": ["With 2% less and more volume (steps of 0.02 in ln V), and the shape and atoms relaxed, the pressure changes by +3.04 and −2.78 GPa, which is a bulk modulus of 146 GPa. Each 1% of volume changes a by 0.31%, b by 0.41% and c by 0.24%, and the angles too.", "The r²SCAN gap changes by −14 meV when squeezed and by +5 meV when stretched. Those make no single slope. The squeezed side alone gives a dE/d ln V of 0.71 eV and the stretched side 0.23, and neither counts as a result.", "The least direct gap changes by −17 meV when squeezed and by +5 meV when stretched. Those make no single slope. The squeezed side alone gives a dE/d ln V of 0.85 eV and the stretched side 0.27, and neither counts as a result.", "The remaining notes are on the crystal's structure and ground state.", "The crystal lies 9 meV per atom above another structure of this formula, one from the Materials Project in space group Cmcm."]}, "run_times": {"this_property": ["r²SCAN relaxation in a fixed cell, 9 runs (22 atoms, 120 k-points): from 30 s (3 steps) to 59 s (5 steps) on 16 vCPUs (AMD EPYC), summing to 6.6 min.", "r²SCAN single point with band energies, 3 runs (22 atoms, 36 k-points, bands at 84 k-points): 20 to 21 s each on 16 vCPUs (AMD EPYC), summing to 61 s.", "Together these used 2.0 vCPU-hours."]}}